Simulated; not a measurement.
{"formula": "InGa2TiBr6", "space_group": "P-1", "property": "relaxed structure and formation energy", "method": {"name": "r²SCAN+U+rVV10 (U = 1.4 eV on Ti)", "program": "dft", "known_error": "On oxides and halides with a U in our tests, it missed measured formation enthalpies by 0.03 eV per atom and volumes by 2% on average. Its competing phases and elements may have used any of our builds. Put on one zero, their energies agreed within 0.13 meV per atom in nine of ten, but about one magnetic run in fifty ended in another state."}, "notes": ["A learned potential took the relaxation's first steps, and DFT finished it. No distortion of lower symmetry was looked for, except any that an order of spins or orbitals brings, so the crystal may be unstable against one.", "The hull is built from a list of measured and predicted phases of these elements, in the same method. Most of those were relaxed by a learned potential and then loosely by DFT, which in a few left the potential's cell as it was.", "The energies of the metals with a U, and of O₂, F₂ and Cl₂, each have a shift that is fitted to measured formation enthalpies.", "A label such as Br1 counts that element's sites, in the structure's order.", "Our list of phases has no other structure of this formula, so none was compared.", "Its gap is called direct or indirect in the zone of the magnetic cell, which is twice as large as the crystal's primitive cell and folds its bands.", "In our tests on five chlorides and bromides, the gap in r²SCAN with a U was up to 1.5 eV too narrow.", "r²SCAN+U+rVV10 can choose the wrong magnetic order, or give one to a crystal that really has none.", "A U can give moments to a compound with one d electron that really has none, as it does the metal SrVO₃, and VO₂, whose ions really pair.", "With a U, an order of the d orbitals can distort a crystal far more than it really does."], "caution": "Some of these results are doubtful; see the notes after them.", "values": {"formation_energy_eV_per_atom": -0.896, "energy_above_hull_meV_per_atom": 91, "band_gap_eV": 0.75, "gap_is_direct": false, "least_direct_gap_eV": 0.86, "density_g_per_cm3": 4.68, "volume_Å3_per_atom": 27.72, "magnetic_order": "antiferromagnetic", "kind_of_order_is_decided_in_this_method": false, "net_moment_μB_per_formula_unit": 0.0, "dimensions_of_bonding": 3, "is_polar": false, "nearest_neighbours_Å": {"Ti–Br": 2.57, "Ga–Br": 2.66, "In–Ga": 3.14}, "neighbours": {"In": "2 Ga at 3.14 Å and 6 Br (2 at 3.30, 2 at 3.38 and 2 at 3.46 Å) [4 more Br at 4.09 to 4.12 Å]", "Ga": "3 Br (1 at 2.66, 1 at 2.71 and 1 at 3.05 Å), 1 Ga at 2.94 Å and 1 In at 3.14 Å [GaBr₃, with angles of 82 and 92°; 1 more Br at 3.40 Å]", "Ti": "6 Br (2 at 2.57, 2 at 2.59 and 2 at 2.62 Å) [TiBr₆ octahedron]", "Br1": "1 Ti at 2.62 Å, 1 Ga at 2.71 Å (Ti–Br–Ga 128°) and 1 In at 3.46 Å", "Br2": "1 Ti at 2.59 Å, 1 Ga at 2.66 Å (Ti–Br–Ga 103°) and 1 In at 3.38 Å", "Br3": "1 Ti at 2.57 Å, 1 Ga at 3.05 Å and 1 In at 3.30 Å"}, "lowest_mixture_of_other_formulas": [{"formula": "InGaBr3", "space_group": "P2_1/c", "share_of_atoms": 0.5, "formation_energy_eV_per_atom": -0.829, "structure_is_from": "OQMD"}, {"formula": "TiBr3", "space_group": "P-1", "share_of_atoms": 0.4, "formation_energy_eV_per_atom": -1.432, "structure_is_from": "the Materials Project"}, {"formula": "Ga", "share_of_atoms": 0.1}], "energy_above_that_mixture_meV_per_atom": 91}, "structure": {"cell": {"a": 6.453, "b": 6.645, "c": 7.212, "alpha": 101.09, "beta": 97.54, "gamma": 110.64}, "sites": [["In", "1a", 0, 0, 0], ["Ga", "2i", 0.4027, 0.2939, 0.8435], ["Ti", "1g", 0, 0.5, 0.5], ["Br", "2i", 0.1896, 0.6708, 0.2366], ["Br", "2i", 0.2291, 0.2492, 0.4749], ["Br", "2i", 0.3242, 0.8027, 0.7677]], "relaxed_in": "r²SCAN+U+rVV10 (U = 1.4 eV on Ti)", "before_relaxation": {"source": "a calculated one from the Alexandria database", "space_group": "R3", "cell": {"a": 7.606, "c": 20.255}, "sites": [["In", "3a", 0, 0, 0], ["Ga", "3a", 0, 0, 0.1901], ["Ga", "3a", 0, 0, 0.7034], ["Ti", "3a", 0, 0, 0.5105], ["Br", "9b", 0.0595, 0.3735, 0.1073], ["Br", "9b", 0.0599, 0.6689, 0.257]]}}, "notes_on_the_results": {"notes": ["The lowest orders that were compared lie within 1 meV per magnetic atom of each other, so in this method the crystal would order only below about 10 K, if at all, unless other pairs of spins couple more strongly.", "The crystal's relaxation began in space group R3 with 10 atoms in the primitive cell, and didn't keep that symmetry.", "Through its 6 Br, In shares edges with 2 Ti, and corners with 6 Ga and 2 Ti. Through its 3 Br, Ga shares corners with 3 In and 3 Ti. Through its 6 Br, Ti shares edges with 2 In, and corners with 2 In and 6 Ga.", "The formation energy is relative to fcc In, α-Ga, Ti's fitted energy and solid Br₂.", "The magnetic order is undecided, since the lowest states are too close to rank with confidence.", "The gap depends on the order: in r²SCAN+U+rVV10 and on the same k-points, another state, with a net moment of 1.0 μB per formula unit, has a gap that is 0.12 eV narrower.", "Occupations of the d shells' natural orbitals, out of 1 for each spin, with U = 1.4 eV on Ti: Ti, majority 0.98, 0.29, 0.26, 0.11 × 2 and minority 0.24, 0.23, 0.09 × 2, 0.06.", "The electrons with a U may settle in several states, and this is the lowest that a search found in this cell. The orbitals with a U have less symmetry than the starting structure, and the atoms were free to follow."]}, "run_times": {"relaxation_and_ground_state": ["The learned potential PET-MAD, first guess at the structure, which DFT may not use (10 atoms): 11 s on 4 vCPUs (Intel Xeon).", "r²SCAN+U+rVV10 single point (10 atoms, 3×3×3 k-mesh, spin-polarised): 1.9 min on 4 vCPUs (Intel Xeon).", "r²SCAN+U+rVV10 search for the lowest filling of the orbitals, 3 runs (spin-polarised, light settings): from 3.3 min (20 atoms, 8 k-points) to 7.6 min (10 atoms, 2×2×2 k-mesh) on 4 vCPUs (Intel Xeon), summing to 14 min.", "r²SCAN+U+rVV10 single point, 5 runs (10 atoms): from 17 s (48 k-points, light settings) to 66 s (4×4×4 k-mesh, spin-polarised, light settings) on 4 vCPUs (Intel Xeon), summing to 3.8 min.", "r²SCAN+U+rVV10 single point, 19 runs (spin-polarised): from 10 s (20 atoms, 12 k-points, light settings) to 83 s (10 atoms, 192 k-points) on 16 vCPUs (Intel Xeon), summing to 7.7 min.", "r²SCAN+U+rVV10 relaxation, unconverged (10 atoms, 3×3×3 k-mesh, spin-polarised, 30 steps): 2.8 min on 16 vCPUs (Intel Xeon).", "r²SCAN+U+rVV10 relaxation, 7 runs (spin-polarised): from 21 s (10 atoms, 36 k-points, 2 steps) to 11 min (10 atoms, 120 k-points, 27 steps) on 16 vCPUs (Intel Xeon), summing to 17 min.", "r²SCAN+U+rVV10 single point with band energies, 2 runs (20 atoms, 75 k-points, spin-polarised): 88 s (bands at 67 k-points) and 3.3 min (bands at 144 k-points) on 16 vCPUs (Intel Xeon).", "Together these used 10 vCPU-hours."]}}